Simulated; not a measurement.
{"formula": "Y12Si5S28", "space_group": "P1", "property": "relaxed structure and formation energy", "method": {"name": "r²SCAN", "program": "dft", "known_error": "On compounds other than oxides and halides in our tests, it missed measured formation enthalpies by 0.06 eV per atom and volumes by 1.6% on average. Its competing phases and elements may have used any of our builds. Put on one zero, their energies agreed within 0.13 meV per atom in nine of ten, but about one magnetic run in fifty ended in another state."}, "notes": ["A learned potential took the relaxation's first steps, and DFT finished it. No distortion of lower symmetry was looked for, except any that an order of spins or orbitals brings, so the crystal may be unstable against one.", "The hull is built from a list of measured and predicted phases of these elements, in the same method. Most of those were relaxed by a learned potential and then loosely by DFT, which in a few left the potential's cell as it was.", "In our tests the cohesive energies of 22 transition metals missed by 0.4 eV per atom on average, and a compound carries its elements' errors in proportion.", "A label such as Y1 counts that element's sites, in the structure's order.", "The formation energy is relative to hcp Y (ferromagnetic in r²SCAN, unlike the real metal; the moments lower that metal by about 40 meV per Y atom), diamond Si and orthorhombic S₈.", "Our list of phases has no other structure of this formula, so none was compared.", "The relaxed crystal is itself among the listed phases, one from the Materials Project.", "The gap in r²SCAN is typically 20 to 30% too narrow, by our tests."], "caution": "Some of these results are doubtful; see the notes after them.", "values": {"formation_energy_eV_per_atom": -1.849, "energy_above_hull_meV_per_atom": 14, "cohesive_energy_eV_per_atom": 5.3, "band_gap_eV": 2.11, "density_g_per_cm3": 3.67, "volume_Å3_per_atom": 21.15, "magnetic_order": "none", "dimensions_of_bonding": 3, "is_polar": true, "nearest_neighbours_Å": {"Si–S": 2.1, "Y–S": 2.66}, "neighbours": {"Y1, Y4 and Y7": "8 S at 2.72 to 3.07 Å", "Y2 and Y8": "8 S (7 at 2.67 to 3.01 and 1 at 3.70 to 3.72 Å) and 1 Si at 3.69 to 3.71 Å [1 more S at 4.09 to 4.15 Å]", "Y3": "7 S at 2.68 to 2.99 Å [1 more S at 3.76 Å]", "Y5, Y10 and Y12": "8 S at 2.66 to 3.14 Å", "Y6, Y9 and Y11": "8 S (7 at 2.72 to 2.93 and 1 at 3.35 to 3.38 Å) [1 more S at 3.92 to 4.01 Å]", "Si1, Si2, Si3 and Si4": "4 S at 2.10 to 2.14 Å [SiS₄ tetrahedron, angles 101 to 116°]", "Si5": "6 S at 2.29 to 2.41 Å [SiS₆ octahedron, angles 85 to 95°]", "S1, S5, S6, S7, S8, S9, S10, S11, S12, S13, S14, S15, S16, S21, S22, S27 and S28": "1 Si at 2.10 to 2.29 Å and 3 Y at 2.72 to 3.14 Å", "S2 and S17": "4 Y at 2.66 to 3.00 Å", "S3, S18, S20, S24 and S25": "1 Si at 2.31 to 2.41 Å and 4 Y (3 at 2.73 to 2.97 and 1 at 3.35 to 3.72 Å)", "S4 and S23": "4 Y (3 at 2.67 to 2.75 and 1 at 3.08 to 3.11 Å)", "S19": "4 Y at 2.69 to 3.05 Å", "S26": "4 Y (1 at 2.67, 2 at 2.68 and 1 at 3.01 Å)"}, "shortest_distances_of_other_pairs_Å": {"Y–Si": 3.37, "Y–Y": 3.95}, "lowest_mixture_of_other_formulas": [{"formula": "Y4Si3S12", "space_group": "P2_1/c", "share_of_atoms": 0.704, "formation_energy_eV_per_atom": -1.633, "structure_is_by_analogy": true}, {"formula": "Y2S3", "space_group": "Ia-3", "share_of_atoms": 0.296, "formation_energy_eV_per_atom": -2.408, "structure_is_by_analogy": true}], "energy_above_that_mixture_meV_per_atom": 14}, "measured": ["Measured on Y6Si2.5S14 (alloy, hexagonal, P63): band gap 2.4 eV.", "Measured on Y6Si2.5S14 (alloy, hexagonal, P63): density 3.749 g/cm³ (173 K, X-ray density)."], "structure": {"cell": {"a": 9.775, "b": 11.329, "c": 11.342, "alpha": 61.04, "beta": 64.49, "gamma": 64.45}, "sites": [["Y", "1a", 0, 0, 0], ["Y", "1a", 0.0014, 0.5176, 0.4631], ["Y", "1a", 0.0893, 0.2352, 0.1769], ["Y", "1a", 0.1002, 0.6959, 0.7004], ["Y", "1a", 0.213, 0.5754, 0.0617], ["Y", "1a", 0.2358, 0.0849, 0.5371], ["Y", "1a", 0.5041, 0.9524, 0.95], ["Y", "1a", 0.5174, 0.4734, 0.4186], ["Y", "1a", 0.6457, 0.3409, 0.7893], ["Y", "1a", 0.6485, 0.8095, 0.3023], ["Y", "1a", 0.7284, 0.0433, 0.4975], ["Y", "1a", 0.7391, 0.5311, 0.0153], ["Si", "1a", 0.2044, 0.3474, 0.738], ["Si", "1a", 0.2019, 0.857, 0.2494], ["Si", "1a", 0.5365, 0.2731, 0.1543], ["Si", "1a", 0.5348, 0.7752, 0.6592], ["Si", "1a", 0.8706, 0.9897, 0.7744], ["S", "1a", 0.0057, 0.9857, 0.5528], ["S", "1a", 0.0341, 0.5033, 0.9946], ["S", "1a", 0.1047, 0.8358, 0.8418], ["S", "1a", 0.1243, 0.3298, 0.3345], ["S", "1a", 0.2004, 0.6727, 0.4296], ["S", "1a", 0.2042, 0.1674, 0.9237], ["S", "1a", 0.2822, 0.8141, 0.0621], ["S", "1a", 0.2926, 0.3109, 0.5481], ["S", "1a", 0.3382, 0.9785, 0.2205], ["S", "1a", 0.3565, 0.4587, 0.7026], ["S", "1a", 0.3899, 0.8031, 0.5455], ["S", "1a", 0.3973, 0.3048, 0.0343], ["S", "1a", 0.4486, 0.4606, 0.1963], ["S", "1a", 0.4476, 0.9648, 0.6981], ["S", "1a", 0.5296, 0.5975, 0.8468], ["S", "1a", 0.5425, 0.0845, 0.3325], ["S", "1a", 0.6064, 0.6831, 0.1798], ["S", "1a", 0.6449, 0.146, 0.7083], ["S", "1a", 0.7105, 0.5078, 0.5121], ["S", "1a", 0.7209, -0.002, 1.0024], ["S", "1a", 0.7634, 0.7781, 0.5156], ["S", "1a", 0.7659, 0.2756, 0.0097], ["S", "1a", 0.7716, 0.3006, 0.306], ["S", "1a", 0.7803, 0.805, 0.8102], ["S", "1a", 0.9603, 0.1693, 0.7311], ["S", "1a", 0.9638, 0.716, 0.214], ["S", "1a", 0.9738, 0.49, 0.7338], ["S", "1a", 0.9758, 0.0072, 0.2493]], "relaxed_in": "r²SCAN", "before_relaxation": {"source": "a calculated one from the Materials Project", "space_group": "P1", "cell": {"a": 9.826, "b": 11.359, "c": 11.367, "alpha": 60.58, "beta": 64.41, "gamma": 64.38}, "sites": [["Y", "1a", 0, 0, 0], ["Y", "1a", 0.0019, 0.5148, 0.4654], ["Y", "1a", 0.0897, 0.2327, 0.1817], ["Y", "1a", 0.1032, 0.6968, 0.6985], ["Y", "1a", 0.2149, 0.573, 0.0636], ["Y", "1a", 0.2373, 0.0826, 0.5422], ["Y", "1a", 0.5052, 0.9507, 0.9486], ["Y", "1a", 0.5201, 0.4705, 0.4211], ["Y", "1a", 0.6442, 0.3367, 0.7937], ["Y", "1a", 0.6503, 0.8071, 0.3014], ["Y", "1a", 0.7324, 0.0378, 0.4988], ["Y", "1a", 0.7424, 0.5274, 0.0169], ["Si", "1a", 0.204, 0.3476, 0.7415], ["Si", "1a", 0.2046, 0.8533, 0.2488], ["Si", "1a", 0.5373, 0.271, 0.1574], ["Si", "1a", 0.5367, 0.7709, 0.6597], ["Si", "1a", 0.8716, 0.992, 0.771], ["S", "1a", 0.0091, 0.9892, 0.548], ["S", "1a", 0.0364, 0.5027, 0.995], ["S", "1a", 0.1067, 0.8403, 0.8372], ["S", "1a", 0.1286, 0.3298, 0.3347], ["S", "1a", 0.2031, 0.6674, 0.4307], ["S", "1a", 0.2038, 0.1653, 0.9291], ["S", "1a", 0.2829, 0.8122, 0.0607], ["S", "1a", 0.2918, 0.3102, 0.5524], ["S", "1a", 0.3407, 0.9752, 0.219], ["S", "1a", 0.3574, 0.4582, 0.7048], ["S", "1a", 0.3908, 0.8026, 0.5452], ["S", "1a", 0.3971, 0.3029, 0.0382], ["S", "1a", 0.4505, 0.4587, 0.1987], ["S", "1a", 0.4526, 0.961, 0.698], ["S", "1a", 0.53, 0.5935, 0.8509], ["S", "1a", 0.5447, 0.0787, 0.3358], ["S", "1a", 0.6068, 0.6828, 0.1779], ["S", "1a", 0.6451, 0.1476, 0.7044], ["S", "1a", 0.7095, 0.5085, 0.5131], ["S", "1a", 0.7207, 0.0012, 0.9982], ["S", "1a", 0.7651, 0.774, 0.5156], ["S", "1a", 0.766, 0.2739, 0.0107], ["S", "1a", 0.772, 0.2995, 0.3034], ["S", "1a", 0.7842, 0.8076, 0.8052], ["S", "1a", 0.9594, 0.1732, 0.729], ["S", "1a", 0.965, 0.7164, 0.2131], ["S", "1a", 0.9743, 0.4912, 0.7359], ["S", "1a", 0.9784, 0.0043, 0.25]]}}, "notes_on_the_results": {"notes": ["Through its 7 to 8 S, each Y shares faces with 1 to 2 Y and 0 to 1 Si, edges with 3 to 5 Y and 1 Si, and corners with 5 to 7 Y and 2 to 3 Si. Through their 4 S, Si1 to Si4 each share edges with 3 Y, and corners with 6 Y. Through its 6 S, Si5 shares faces with 6 Y, and corners with 5 Y.", "The Y₂S₃ in the mixture lies 9 meV per atom below a measured form, which is in space group P2_1/m (COD 4030479).", "No moments survive from a start with parallel spins.", "Whether the band gap is direct is left open, since the calculated cell is nearly 2 copies of a smaller one, whose bands it folds together."]}, "run_times": {"relaxation_and_ground_state": ["The learned potential PET-MAD, first guess at the structure, which DFT may not use (45 atoms): 14 s on 4 vCPUs (Intel Xeon).", "r²SCAN single point (45 atoms, 12 k-points, spin-polarised): 29 s on 16 vCPUs (AMD EPYC).", "r²SCAN single point (45 atoms, 48 k-points): 4 s on one H100 GPU.", "r²SCAN relaxation (45 atoms, 12 k-points, 8 steps): 5 s on one H100 GPU.", "r²SCAN single point with band energies, 2 runs (45 atoms, 12 k-points): 37 s (bands at 14 k-points) and 4.2 min (bands at 82 k-points) on 16 vCPUs (AMD EPYC).", "Together these used 85 vCPU-minutes and 9 s of an H100."]}}